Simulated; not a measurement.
{"formula": "ZnTiN2", "space_group": "Pna2_1", "property": "Raman spectrum", "method": {"name": "harmonic modes at Γ, from force constants, Born charges and Raman tensors by perturbation theory in r²SCAN, with Placzek's formula for a powder's areas at 532 nm and 300 K, off resonance", "program": "The DFT code, with our own scripts for the modes, their symmetries and their areas", "known_error": "In our tests on 40 insulators, half of 110 measured Raman lines were met within 1.4%, and nine in ten within 7%; the line of largest area was the one that is measured strongest in 8 of 10 crystals (whose spectra we took from memory), and no efficiency was set against a measured one."}, "notes": ["Strongest means of largest area. Widths aren't calculated, and a narrow line may stand taller.", "Only a few kinds of bond are examined in naming a mode's motion, so it may also stretch others.", "The remaining notes are on the crystal's structure and ground state.", "The gap in r²SCAN is typically 20 to 30% too narrow, by our tests."], "caution": "The crystal's structure or ground state is in some doubt; see the notes after the results.", "structure": {"cell": {"a": 5.653, "b": 6.525, "c": 5.189}, "sites": [["Zn", "4a", 0.0867, 0.124, 0], ["Ti", "4a", 0.0835, 0.6258, 0.0008], ["N", "4a", 0.0709, 0.6147, 0.6301], ["N", "4a", 0.0896, 0.1349, 0.6058]], "relaxed_in": "r²SCAN", "starting_structure": "a calculated one from the Materials Project"}, "values": {"lines_allowed_by_symmetry": 45, "strongest_line_cm-1": 619, "strongest_line_percent_of_area": 29, "strongest_line_efficiency_1e-9_per_cm_per_sr": 810, "total_efficiency_1e-9_per_cm_per_sr": 2700, "lines": [{"frequency_cm-1": 124, "symmetry": "B1", "area_percent_of_strongest": "<1", "kinetic_energy_and_motion": "Zn 73%, Ti 15%"}, {"frequency_cm-1": 125, "symmetry": "A1", "area_percent_of_strongest": "<1", "kinetic_energy_and_motion": "Zn 89%"}, {"frequency_cm-1": 129, "symmetry": "A2", "area_percent_of_strongest": 2, "kinetic_energy_and_motion": "Zn 83%"}, {"frequency_cm-1": 136, "symmetry": "A2", "area_percent_of_strongest": 1, "kinetic_energy_and_motion": "Zn 87%"}, {"frequency_cm-1": 154, "symmetry": "B2", "area_percent_of_strongest": "<1", "kinetic_energy_and_motion": "Zn 83%"}, {"frequency_cm-1": 157, "symmetry": "B1", "area_percent_of_strongest": "<1", "kinetic_energy_and_motion": "Zn 83%"}, {"frequency_cm-1": 158, "symmetry": "A1", "area_percent_of_strongest": 1, "kinetic_energy_and_motion": "Zn 80%"}, {"frequency_cm-1": 171, "symmetry": "B2", "area_percent_of_strongest": "<1", "kinetic_energy_and_motion": "Zn 96%"}, {"frequency_cm-1": 174, "symmetry": "A2", "area_percent_of_strongest": "<1", "kinetic_energy_and_motion": "Zn 73%, Ti 20%"}, {"frequency_cm-1": 193, "symmetry": "A1", "area_percent_of_strongest": "<1", "kinetic_energy_and_motion": "Ti 66%, N 18%, Zn 17%"}, {"frequency_cm-1": 201, "symmetry": "A2", "area_percent_of_strongest": "<1", "kinetic_energy_and_motion": "Ti 61%, Zn 25%"}, {"frequency_cm-1": 204, "symmetry": "B1", "area_percent_of_strongest": "<1", "kinetic_energy_and_motion": "Zn 51%, Ti 38%"}, {"frequency_cm-1": 206, "symmetry": "A1", "area_percent_of_strongest": "<1", "kinetic_energy_and_motion": "Zn 48%, Ti 41%"}, {"frequency_cm-1": 229, "symmetry": "B2", "area_percent_of_strongest": 3, "kinetic_energy_and_motion": "Zn 52%, Ti 38%"}, {"frequency_cm-1": 269, "symmetry": "B1", "area_percent_of_strongest": "<1", "kinetic_energy_and_motion": "Ti 55%, Zn 26%, N 20%"}, {"frequency_cm-1": 275, "symmetry": "A2", "area_percent_of_strongest": 3, "kinetic_energy_and_motion": "Ti 60%, N 21%, Zn 19%"}, {"frequency_cm-1": 323, "symmetry": "B2", "area_percent_of_strongest": 1, "kinetic_energy_and_motion": "Ti 67%, N 23%"}, {"frequency_cm-1": 326, "symmetry": "A1", "area_percent_of_strongest": 2, "kinetic_energy_and_motion": "Ti 68%, N 23%"}, {"frequency_cm-1": 332, "symmetry": "B1", "area_percent_of_strongest": 1, "kinetic_energy_and_motion": "Ti 64%, N 22%"}, {"frequency_cm-1": 339, "symmetry": "B2", "area_percent_of_strongest": 6, "kinetic_energy_and_motion": "Ti 74%, N 18%"}, {"frequency_cm-1": 351, "symmetry": "A2", "area_percent_of_strongest": "<1", "kinetic_energy_and_motion": "Ti 68%, N 28%"}, {"frequency_cm-1": 431, "symmetry": "A2", "area_percent_of_strongest": "<1", "kinetic_energy_and_motion": "N 87%; stretches Zn–N"}, {"frequency_cm-1": 437, "symmetry": "A1", "area_percent_of_strongest": 9, "kinetic_energy_and_motion": "N 93%; stretches Zn–N"}, {"frequency_cm-1": 445, "symmetry": "A1", "area_percent_of_strongest": "<1", "kinetic_energy_and_motion": "N 89%; stretches Zn–N"}, {"frequency_cm-1": 451, "symmetry": "B1", "area_percent_of_strongest": "<1", "kinetic_energy_and_motion": "N 91%; stretches Zn–N"}, {"frequency_cm-1": 462, "symmetry": "B2", "area_percent_of_strongest": "<1", "kinetic_energy_and_motion": "N 92%; stretches Zn–N"}, {"frequency_cm-1": 475, "symmetry": "B1", "area_percent_of_strongest": "<1", "kinetic_energy_and_motion": "N 87%; stretches Zn–N"}, {"frequency_cm-1": 477, "symmetry": "A2", "area_percent_of_strongest": 9, "kinetic_energy_and_motion": "N 95%; stretches Zn–N"}, {"frequency_cm-1": 510, "symmetry": "B2", "area_percent_of_strongest": "<1", "kinetic_energy_and_motion": "N 96%; stretches Zn–N"}, {"frequency_cm-1": 546, "symmetry": "B1", "area_percent_of_strongest": 3, "kinetic_energy_and_motion": "N 77%, Ti 23%; stretches Ti–N and Zn–N"}, {"frequency_cm-1": 552, "symmetry": "A2", "area_percent_of_strongest": 2, "kinetic_energy_and_motion": "N 82%, Ti 18%; stretches Ti–N and Zn–N"}, {"frequency_cm-1": 559, "symmetry": "A1", "area_percent_of_strongest": 8, "kinetic_energy_and_motion": "N 72%, Ti 28%; stretches Ti–N"}, {"frequency_cm-1": 579, "symmetry": "B2", "area_percent_of_strongest": 7, "kinetic_energy_and_motion": "N 76%, Ti 24%; stretches Ti–N"}, {"frequency_cm-1": 582, "symmetry": "A1", "area_percent_of_strongest": 30, "kinetic_energy_and_motion": "N 84%, Ti 16%; stretches Ti–N"}, {"frequency_cm-1": 590, "symmetry": "A2", "area_percent_of_strongest": 22, "kinetic_energy_and_motion": "N 82%, Ti 18%; stretches Ti–N"}, {"frequency_cm-1": 599, "symmetry": "B2", "area_percent_of_strongest": 22, "kinetic_energy_and_motion": "N 79%, Ti 21%; stretches Ti–N and Zn–N"}, {"frequency_cm-1": 605, "symmetry": "B1", "area_percent_of_strongest": 20, "kinetic_energy_and_motion": "N 79%, Ti 21%; stretches Ti–N"}, {"frequency_cm-1": 609, "symmetry": "A1", "area_percent_of_strongest": 59, "kinetic_energy_and_motion": "N 78%, Ti 22%; stretches Ti–N"}, {"frequency_cm-1": 609, "symmetry": "B2", "area_percent_of_strongest": 18, "kinetic_energy_and_motion": "N 77%, Ti 23%; stretches Ti–N"}, {"frequency_cm-1": 619, "symmetry": "A1", "area_percent_of_strongest": 100, "kinetic_energy_and_motion": "N 98%; stretches Ti–N and Zn–N"}, {"frequency_cm-1": 637, "symmetry": "B1", "area_percent_of_strongest": 1, "kinetic_energy_and_motion": "N 84%, Ti 16%; stretches Ti–N and Zn–N"}, {"frequency_cm-1": 641, "symmetry": "A2", "area_percent_of_strongest": 1, "kinetic_energy_and_motion": "N 77%, Ti 23%; stretches Ti–N and Zn–N"}, {"frequency_cm-1": 754, "symmetry": "B1", "area_percent_of_strongest": 2, "kinetic_energy_and_motion": "N 91%; stretches Ti–N"}, {"frequency_cm-1": 759, "symmetry": "A2", "area_percent_of_strongest": "<1", "kinetic_energy_and_motion": "N 92%; stretches Ti–N"}, {"frequency_cm-1": 770, "symmetry": "B2", "area_percent_of_strongest": "<1", "kinetic_energy_and_motion": "N 99%; stretches Ti–N"}], "optical_modes_by_where_symmetry_allows_them": {"Raman": "12A2", "Raman and infrared": "11A1 + 11B1 + 11B2"}, "mean_electronic_permittivity": 7.25}, "ground_state": {"method": "r²SCAN", "program": "dft", "energy_above_hull_meV_per_atom": 0, "magnetic_order": "none"}, "notes_on_the_results": {"notes": ["In the vibration at 619 cm⁻¹, with the largest move of an atom taken as 0.1 Å, the first-order changes of length include 0.00 to +0.09 Å for Ti–N (1.92 to 1.93 Å long) and −0.07 to −0.04 Å for Zn–N (2.04 to 2.05 Å long).", "For the three strongest lines, the sites with at least 15% of the kinetic energy are: N1 (49%) and N2 (49%) in the A1 line at 619 cm⁻¹; N2 (70%) and Ti (22%) in the A1 line at 609 cm⁻¹; N1 (63%), N2 (22%) and Ti (16%) in the A1 line at 582 cm⁻¹. An element's sites are numbered in the structure's order.", "Polar modes are given at their transverse frequencies, with only the Raman area that is scattered within about 15 cm⁻¹ of those. Their longitudinal and oblique waves scatter at other frequencies, up to 821 cm⁻¹, and are left out of the lines, the total and the shares.", "A separate calculation of its harmonic spectrum, by frozen waves, found no imaginary mode at its own wavevectors.", "The remaining notes are on the crystal's structure and ground state.", "Only estimates put some other structures of this formula higher, so one may still be lower. They rest partly on a stored DFT result in the DFT code's r²SCAN, and partly on a structure that a learned potential relaxed, and DFT didn't."]}, "run_times": {"this_property": ["r²SCAN DFPT Γ-point phonons, permittivity and Born charges with their ground state (16 atoms, 48 k-points, further k-points of its own for the field's response): 41 s on 16 vCPUs (AMD EPYC).", "r²SCAN DFPT Raman tensors and χ⁽²⁾ with their ground state (16 atoms, 3×3×3 k-mesh, 150-point k-mesh for the density and further k-points of its own for the field's response): 78 s on 16 vCPUs (AMD EPYC).", "Together these used 32 vCPU-minutes."]}}